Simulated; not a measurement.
{"formula": "Tl2Ca2O5", "space_group": "Cmc2_1", "property": "effective masses", "method": {"name": "r²SCAN without spin–orbit coupling or phonons, as the bare bands' conductivity masses, averaged over each edge's carriers at 300 K", "program": "The DFT code and BoltzTraP2 26.3.1", "known_error": "In our tests against HSE06 with spin–orbit coupling, r²SCAN's mean masses were 8% off for the electrons of 12 semiconductors and 13% off for the holes of nine, which were mostly too light."}, "notes": ["A carrier's mass is the harmonic mean over directions.", "The distance to the next band is the least at one k-point, among the states within 0.1 eV of the edge.", "Coordinates of k are in the reciprocal axes of the conventional cell.", "The remaining notes are on the crystal's structure and ground state.", "The gap in r²SCAN is typically 20 to 30% too narrow, by our tests."], "structure": {"cell": {"a": 3.365, "b": 11.243, "c": 13.436}, "sites": [["Tl", "4a", 0, 0.0117, 0], ["Tl", "4a", 0, 0.2613, 0.3827], ["Ca", "4a", 0, 0.284, 0.1085], ["Ca", "4a", 0, 0.4701, 0.757], ["O", "4a", 0, 0.0709, 0.6417], ["O", "4a", 0, 0.0905, 0.8539], ["O", "4a", 0, 0.171, 0.2466], ["O", "4a", 0, 0.338, 0.5341], ["O", "4a", 0, 0.3753, 0.9414]], "relaxed_in": "r²SCAN", "starting_structure": "a calculated one from the Materials Project"}, "values": {"electron_mass_mₑ": 0.36, "electron_masses_by_direction_mₑ": {"along c": 0.28, "along b": 0.41, "along a": 0.43}, "electron_density_of_states_mass_mₑ": 0.36, "effective_density_of_conduction_states_at_300_K_per_cm3": 5.4e+18, "conduction_bottom_at": "Γ", "distance_to_the_next_conduction_band_eV": 0.92, "hole_mass_mₑ": 2.7, "hole_masses_by_direction_mₑ": {"along b": 2.2, "along c": 2.8, "along a": 3.1}, "hole_density_of_states_mass_mₑ": 5.2, "effective_density_of_valence_states_at_300_K_per_cm3": 3e+20, "valence_top_at": "near k = (0.33, 0, 0)", "distance_to_the_next_valence_band_eV": 0.0}, "ground_state": {"method": "r²SCAN", "program": "dft", "energy_above_hull_meV_per_atom": 0, "magnetic_order": "none"}, "run_times": {"this_property": ["r²SCAN single point with band energies, 6 runs (18 atoms, 48 k-points): from 9 s (bands at 50 k-points) to 57 s (bands at 320 k-points) on 16 vCPUs, summing to 3.0 min.", "r²SCAN single point with band energies (18 atoms, 48 k-points, bands at 1 k-point): 9 s on 4 vCPUs (AMD EPYC).", "BoltzTraP2, band interpolation and Boltzmann transport (18 atoms, 5 bands, 609 irreducible k-points): 21 s on 4 vCPUs (AMD EPYC).", "Together these used 51 vCPU-minutes."]}}